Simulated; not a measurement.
{"formula": "Na(C2H5O2N)(NO3)", "space_group": "Cc", "property": "spin–orbit splittings at the band edges", "method": {"name": "r²SCAN with spin–orbit coupling", "program": "dft", "known_error": "In our tests on 11 semiconductors with no atom heavier than tellurium, r²SCAN's split-off energies were typically 5% under the measured ones (in Carrier and Wei, arXiv:cond-mat/0403409), while its gaps are usually too narrow, and its spin splittings have had only one test against measurement (Sakano et al., arXiv:1205.3005)."}, "notes": ["The bands, and so the gap, were made self-consistent with spin–orbit coupling, with no atom moved.", "Coordinates of k are in the reciprocal axes of the conventional cell.", "The remaining notes are on the crystal's structure and ground state.", "The gap in r²SCAN is typically 20 to 30% too narrow, by our tests."], "values": {"r²SCAN_gap_without_the_coupling_eV": 3.88, "r²SCAN_gap_with_the_coupling_eV": 3.88, "valence_top_at": "Γ", "conduction_bottom_at": "zone-boundary point k = (1, 0, 0)", "valence_spin_splitting_meV": 0, "valence_spin_splitting_coefficient_α_eV_Å": "under 0.05", "conduction_spin_splitting_meV": 0, "conduction_spin_splitting_coefficient_α_eV_Å": "under 0.05"}, "structure": {"cell": {"a": 14.257, "b": 5.23, "c": 9.041, "beta": 119.05}, "sites": [["Na", "4a", 0, 0.2454, 0], ["C", "4a", 0.2216, 0.3073, 0.7894], ["C", "4a", 0.2416, 0.4084, 0.2853], ["O", "4a", 0.0083, 0.0333, 0.277], ["O", "4a", 0.1835, 0.2959, 0.1479], ["O", "4a", 0.3158, 0.3088, 0.4169], ["O", "4a", 0.4831, 0.2378, 0.9551], ["O", "4a", 0.4901, 0.0542, 0.7456], ["N", "4a", 0.2855, 0.1978, 0.9607], ["N", "4a", 0.4938, 0.2529, 0.8253], ["H", "4a", 0.1369, 0.271, 0.7438], ["H", "4a", 0.2436, 0.2099, 0.7039], ["H", "4a", 0.2473, 0.2233, 0.0324], ["H", "4a", 0.2989, 0.0034, 0.9513], ["H", "4a", 0.3584, 0.2875, 1.0208]], "relaxed_in": "r²SCAN", "starting_structure": "a measured one from the Crystallography Open Database"}, "ground_state": {"method": "r²SCAN", "program": "dft", "energy_above_hull_meV_per_atom": 343, "magnetic_order": "none"}, "notes_on_the_results": {"notes": ["Without the coupling, neither edge is a threefold level that lies clear of the other bands, so no split-off energy is given.", "Spins at the valence edge: the band's two branches lie within 1 meV of each other. Near Γ they have no splitting that is linear in k, or one with a coefficient under 0.05 eV Å.", "Spins at the conduction edge: the band's two branches lie within 1 meV of each other. Near the zone-boundary point k = (1, 0, 0) they have no splitting that is linear in k, or one with a coefficient under 0.05 eV Å."]}, "run_times": {"this_property": ["r²SCAN+SOC single point with band energies (30 atoms, 36 k-points, with a search for the band edges over many further k-points): 50 s on 16 vCPUs (AMD EPYC)."]}}